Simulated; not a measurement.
{"material": "amorphous Zr₆₁Ta₂₅Cu₁₄", "family": "amorphous metals", "design": {"base": "Zr", "second": "Ta", "second_percent": 25, "third": "Cu", "third_percent": 14, "fourth": null, "fourth_percent": 0}, "nominal_atomic_percent": {"Cu": 14.0, "Ta": 25.0, "Zr": 61.0}, "method": "One cell of this glass, which learned potentials quenched from the melt and DFT then relaxed. One cell's values scatter about the glass's. So fast a quench leaves more disorder than a real glass has, and the composition may really crystallise or unmix. VASP then calculated the cells in r²SCAN at one k-point, without spin. A cell counts as relaxed if no force is over 0.15 eV/Å. For the moduli, our DFT code relaxed the atoms of this cell further, to a tolerance of 0.01 eV/Å, in r²SCAN at one k-point, at VASP's volume and with spin treated as in VASP. Atoms moved by up to 0.24 Å, so the moduli are of a slightly different structure from the other values'. Our DFT code then relaxed the atoms again under each of six strains, at ±1%. A cell gives no moduli if an atom then moves by over 0.15 Å. One k-point is coarse for a metal, so a finer mesh could move the moduli either way. The moduli are Voigt's averages, an upper bound. Neighbours are counted within the mean of their solid-angle shells, and their means are over the atoms. The mean bond length averages each kind of bond's median. The formation energy is from the elements' crystals and molecules, whose runs had their own cutoff and k-meshes, with no correction.", "check_against_measurements": {"summary": "Against measurements on amorphous metals, this method's mean error, and its root-mean-square error in a change, were: density 3% high and 9% (31 cases); Young's modulus 9% low and 17% (58 cases, and 2 with no value). Over amorphous materials of all sorts, they were 1% high and 2% for 50 bond lengths, and 1% high and 13% for 53 coordination numbers. No formation energy or thermal conductivity was compared. Magnetisations were compared almost only for alloys rich in Fe, Co and Ni. The spins start parallel, so a dilute alloy can keep a moment here and really be no ferromagnet, as Co₄₅Y₅₅ did, with 0.12 T. Moduli for which DFT relaxed the atoms under strain, as here, weren't compared with measurements. In those that were, a learned potential proposed how the atoms shift, which relaxes them less fully, and so gives stiffer values. So this record's method is probably further below measured moduli, on average, than that comparison shows.", "properties": {"density": {"bar": "missed, with an error in a change of 9%, against a bar of 5.5% and 80% for predicting no change", "least_change_taken_as_resolved": "10%"}, "Young's modulus": {"bar": "unchecked", "least_change_taken_as_resolved": "22%"}}}, "atoms_in_the_cell": {"Cu": 14, "Ta": 26, "Zr": 62}, "density_g_per_cm3": 8.942, "youngs_modulus_gpa": 70.504, "mean_coordination": 12.471, "mean_bond_length_angstrom": 3.089, "formation_energy_ev_per_atom": 0.109, "bulk_modulus_gpa": 111.68, "shear_modulus_gpa": 25.274, "failures": [], "structure_from_the_learned_potential": {"cubic_cell_side_angstrom": 12.826, "positions_angstrom": {"Cu": [[4.116, 12.669, 2.933], [7.45, 6.262, 2.138], [1.632, 7.743, 1.632], [1.831, 11.582, 3.808], [9.626, 7.694, 6.037], [0.163, 11.887, 1.604], [3.346, 5.551, 6.196], [3.598, 4.346, 12.242], [0.814, 9.594, 4.924], [12.388, 0.684, 8.461], [7.845, 11.702, 1.997], [8.333, 5.18, 7.472], [7.549, 9.516, 11.14], [11.423, 12.421, 12.52]], "Ta": [[3.643, 4.443, 8.964], [2.814, 10.74, 8.15], [9.062, 11.981, 4.215], [2.602, 4.147, 3.807], [0.273, 1.619, 0.995], [5.146, 5.267, 4.125], [12.144, 2.933, 3.376], [11.179, 2.472, 11.607], [5.805, 5.442, 6.859], [9.794, 1.78, 4.795], [11.516, 4.158, 0.813], [7.481, 1.293, 3.174], [3.159, 9.851, 5.705], [1.159, 6.014, 9.274], [12.091, 8.033, 10.21], [6.111, 6.015, 9.464], [5.588, 7.917, 2.396], [1.311, 4.138, 1.377], [11.511, 5.32, 10.913], [3.713, 6.464, 10.808], [8.212, 10.294, 6.209], [5.861, 11.82, 11.12], [4.976, 0.02, 8.728], [4.866, 2.212, 3.762], [12.13, 7.308, 5.242], [2.054, 8.681, 10.139]], "Zr": [[5.433, 8.12, 5.242], [5.569, 10.465, 7.212], [9.215, 3.961, 2.824], [7.386, 1.243, 10.124], [12.04, 12.615, 3.955], [0.554, 10.013, 12.472], [10.369, 10.083, 11.301], [8.416, 8.496, 0.625], [5.148, 9.09, 10.091], [12.312, 3.331, 8.853], [6.031, 2.955, 8.374], [5.825, 0.664, 0.769], [3.071, 11.439, 10.869], [9.458, 2.363, 7.667], [0.773, 5.013, 6.297], [10.383, 0.26, 10.079], [2.74, 12.169, 0.855], [9.056, 7.269, 10.481], [2.405, 7.234, 4.422], [2.257, 1.277, 8.49], [7.231, 3.383, 5.293], [12.701, 9.13, 2.695], [10.246, 1.021, 1.815], [10.132, 7.104, 3.026], [7.99, 9.226, 3.499], [10.559, 4.619, 5.493], [8.39, 2.379, 0.009], [3.754, 7.54, 7.878], [10.426, 10.572, 1.727], [0.065, 10.926, 9.427], [8.444, 11.981, 12.305], [12.811, 5.862, 3.02], [6.137, 6.98, 12.389], [3.35, 9.72, 2.785], [7.809, 6.335, 4.786], [0.708, 8.515, 7.433], [1.295, 3.545, 11.28], [10.906, 9.891, 5.089], [5.821, 10.349, 0.836], [3.285, 2.324, 1.102], [7.973, 11.263, 9.017], [3.833, 12.76, 5.926], [5.966, 11.277, 4.097], [12.661, 2.032, 6.104], [8.934, 4.079, 9.918], [11.272, 7.482, 0.27], [10.392, 9.394, 8.174], [1.131, 6.577, 12.206], [10.377, 12.334, 6.888], [3.659, 5.934, 1.567], [0.736, 11.81, 6.481], [0.771, 0.511, 11.208], [6.07, 4.004, 11.425], [6.213, 3.839, 1.747], [4.133, 1.663, 10.938], [7.155, 0.422, 6.337], [10.972, 6.202, 8.043], [7.477, 7.947, 7.86], [3.769, 2.971, 6.259], [3.507, 8.746, 12.732], [8.914, 5.332, 0.004], [1.906, 1.39, 3.704]]}}, "structure_relaxed_by_dft": {"cubic_cell_side_angstrom": 12.784, "positions_angstrom": {"Cu": [[4.205, 12.693, 2.899], [7.353, 6.243, 2.138], [1.594, 7.532, 1.546], [1.825, 11.607, 3.752], [9.596, 7.684, 6.003], [0.207, 11.855, 1.546], [3.223, 5.586, 6.266], [3.484, 4.443, 12.205], [0.86, 9.596, 4.868], [12.283, 0.765, 8.51], [7.814, 11.694, 2.002], [8.264, 5.116, 7.452], [7.44, 9.511, 11.295], [11.363, 12.389, 12.472]], "Ta": [[3.484, 4.363, 9.053], [2.863, 10.679, 8.024], [9.038, 11.964, 4.213], [2.58, 4.169, 3.804], [0.366, 1.665, 0.943], [5.095, 5.25, 4.209], [12.023, 2.913, 3.349], [11.112, 2.419, 11.42], [5.711, 5.259, 6.887], [9.714, 1.806, 4.872], [11.485, 4.007, 0.782], [7.343, 1.161, 3.301], [3.246, 9.842, 5.546], [1.154, 6.002, 9.046], [12.054, 7.966, 10.134], [6.123, 5.906, 9.466], [5.556, 8.047, 2.548], [1.352, 4.347, 1.356], [11.398, 5.223, 10.804], [3.783, 6.518, 10.695], [8.318, 10.125, 6.249], [5.859, 11.779, 11.171], [4.983, 12.698, 8.719], [4.853, 2.27, 3.871], [12.063, 7.361, 5.248], [2.061, 8.627, 10.002]], "Zr": [[5.523, 8.009, 5.437], [5.67, 10.448, 7.141], [9.18, 3.98, 2.851], [7.315, 1.235, 10.033], [11.992, 12.618, 3.92], [0.563, 9.899, 12.363], [10.382, 10.04, 11.22], [8.417, 8.417, 0.703], [5.208, 9.123, 9.935], [12.423, 3.365, 8.75], [5.81, 2.827, 8.373], [5.805, 0.764, 0.752], [3.03, 11.381, 10.733], [9.53, 2.383, 7.696], [0.689, 4.984, 6.158], [10.253, 0.148, 10.027], [2.802, 12.159, 0.773], [9.044, 7.25, 10.459], [2.41, 7.168, 4.327], [2.29, 1.199, 8.563], [7.283, 3.344, 5.353], [12.723, 9.104, 2.581], [10.174, 1.152, 1.79], [10.077, 7.136, 2.991], [8.005, 9.251, 3.484], [10.463, 4.627, 5.498], [8.363, 2.345, 12.692], [3.788, 7.542, 7.843], [10.422, 10.602, 1.724], [0.101, 10.919, 9.387], [8.467, 11.932, 12.329], [12.597, 5.803, 3.095], [6.144, 6.957, 12.365], [3.183, 9.705, 2.633], [7.783, 6.334, 4.766], [0.734, 8.516, 7.393], [1.254, 3.536, 11.276], [10.943, 9.929, 5.003], [5.778, 10.38, 0.915], [3.322, 2.411, 1.155], [7.969, 11.068, 9.042], [3.907, 12.769, 5.863], [5.868, 11.085, 4.105], [12.649, 2.052, 6.045], [8.764, 4.089, 9.886], [11.309, 7.264, 0.293], [10.533, 9.414, 8.084], [1.163, 6.551, 11.996], [10.385, 12.349, 6.832], [3.815, 5.969, 1.571], [0.763, 11.853, 6.471], [0.804, 0.48, 11.223], [5.932, 3.919, 11.425], [6.207, 3.835, 1.831], [3.933, 1.578, 11.018], [7.235, 0.393, 6.437], [10.89, 6.175, 8.024], [7.511, 7.881, 7.949], [3.442, 2.949, 6.331], [3.561, 8.787, 12.575], [8.872, 5.288, 12.755], [1.903, 1.425, 3.649]]}}, "run_times": ["tight r²SCAN relaxation in our DFT code, 6 runs (98 to 102 atoms): 63 to 129 s each on 16 vCPUs (AMD EPYC).", "r²SCAN relaxations in our DFT code at a strain of each sign, 30 runs (98 to 102 atoms): 94 to 359 s each on 16 vCPUs (AMD EPYC, Intel Xeon)."]}